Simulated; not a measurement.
{"formula": "Ca2YWO6", "space_group": "P2_1/c", "property": "electronic permittivity and Born charges", "method": {"name": "HSE06 perturbation theory, with the ions held, on the structure from r²SCAN+U (U = 3 eV on W), in its magnetic order", "program": "dft", "known_error": "In our tests of HSE06 on 15 magnetic insulators, beside four in which it gave no value or didn't finish, the electronic permittivity was typically 6% from the measured one, and no crystal's mean error was much over 10%, except in two compounds of Eu, whose values were 20 and 51% too high, but no tested crystal had a moment on a 4d or 5d metal."}, "notes": ["The indices and the reflectance, at normal incidence, hold well below the gap and above the vibrations, and the polarisability is by Clausius and Mossotti's relation. A single permittivity is a mean over directions, and the single index and the reflectance follow from the mean electronic permittivity. The principal indices are listed lowest first, and the birefringence is their spread.", "Tensors have x along a and y in the plane of a and b, and a Born tensor is that of the atom at its site's listed position, with a row for each direction of the field. An element's sites are numbered in the structure's order.", "The structure's stability wasn't tested in HSE06.", "The values leave out spin–orbit coupling.", "The remaining notes are on the crystal's structure and ground state.", "The gap in r²SCAN+U may be too narrow, but a U on Mo or W can also open a gap in a crystal that is really a metal.", "The magnetic orders were compared without spin–orbit coupling, which is strong on W, and can change which is lowest.", "r²SCAN+U can choose the wrong magnetic order, or give one to a crystal that really has none.", "A U can give moments to a compound with one d electron that really has none, as it does the metal SrVO₃, and VO₂, whose ions really pair."], "caution": "Some of these results are doubtful; see the notes after them.", "values": {"electronic_permittivity": 4.24, "refractive_index": 2.06, "principal_refractive_indices": [2.043, 2.06, 2.072], "birefringence": 0.029, "reflectance_below_the_gap": 0.12, "electronic_polarisability_Å3_per_formula_unit": 16.1, "electronic_permittivity_tensor": [[4.21, 0, 0.06], [0, 4.24, 0], [0.06, 0, 4.25]], "born_charges_e": [{"site": "Ca", "mean": 2.42, "tensor": [[2.49, 0.17, 0.09], [0.13, 2.42, 0.06], [-0.03, 0.14, 2.34]]}, {"site": "Y", "mean": 4.4, "tensor": [[4.4, 0.35, -0.58], [-0.39, 4.42, 0.17], [0.49, 0.42, 4.37]]}, {"site": "W", "mean": 6.15, "tensor": [[6.61, -0.23, 0.51], [-0.59, 6.13, -0.27], [-0.08, -0.2, 5.69]]}, {"site": "O1", "mean": -2.63, "tensor": [[-3.36, 1.24, -0.32], [1.31, -2.79, 0.15], [-0.32, 0.13, -1.75]]}, {"site": "O2", "mean": -2.53, "tensor": [[-2.62, -0.99, -0.11], [-1.1, -3.28, -0.34], [-0.21, -0.35, -1.69]]}, {"site": "O3", "mean": -2.53, "tensor": [[-2.01, 0.1, 0.38], [0.19, -1.63, 0.25], [0.35, 0.09, -3.93]]}]}, "structure": {"cell": {"a": 5.567, "b": 5.792, "c": 9.861, "beta": 125.2}, "sites": [["Ca", "4e", 0.2396, 0.056, 0.7505], ["Y", "2a", 0, 0, 0], ["W", "2d", 0.5, 0, 0.5], ["O", "4e", 0.1644, 0.1759, 0.4495], ["O", "4e", 0.2572, 0.7092, 0.4363], ["O", "4e", 0.3773, 0.0488, 0.2654]], "relaxed_in": "r²SCAN+U (U = 3 eV on W)", "starting_structure": "a calculated one from the Alexandria database"}, "ground_state": {"method": "r²SCAN+U", "program": "dft", "energy_above_hull_meV_per_atom": 61, "magnetic_order": "ferromagnetic", "kind_of_order_is_decided_in_this_method": false}, "notes_on_the_results": {"notes": ["Where the gap without exact exchange is narrow or closed, as it is here, HSE06's electronic permittivity can be far off.", "The remaining notes are on the crystal's structure and ground state.", "The lowest calculated mixture of competing phases rests on the fitted energy of W, with which that metal's compounds are usually off by 0.1 eV for each of its atoms, and seldom by over 0.3. Alloys and other metal-rich compounds of W are left out in r²SCAN+U, and one of them might lower the mixture.", "The magnetic order is undecided, since the lowest states are too close to rank with confidence.", "The gap depends on the order: in r²SCAN+U and on the same k-points, another state, with opposed spins and no net moment, has a gap that is 0.35 eV wider."]}, "run_times": {"this_property": ["HSE06 single point (20 atoms, 36 k-points, spin-polarised): 5.8 min on 16 vCPUs (Intel Xeon).", "HSE06 DFPT permittivity and Born charges with their ground state (20 atoms, 36 k-points, further k-points of its own for the field's response, spin-polarised): 8.2 min on 32 vCPUs (Intel Xeon).", "Together these used 5.9 vCPU-hours."]}}